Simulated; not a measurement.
{"formula": "VFeNiRu", "space_group": "Pmmm", "property": "relaxed structure and formation energy", "method": {"name": "r²SCAN", "program": "dft", "known_error": "On magnetic metals in our tests, it missed measured formation enthalpies by 0.08 eV per atom and volumes by 2% on average. Its competing phases and elements may have used any of our builds. Put on one zero, their energies agreed within 0.13 meV per atom in nine of ten, but about one magnetic run in fifty ended in another state."}, "notes": ["A learned potential took the relaxation's first steps, and DFT finished it. No distortion of lower symmetry was looked for, except any that an order of spins or orbitals brings, so the crystal may be unstable against one.", "The hull is built from a list of measured and predicted phases of these elements, in the same method. Most of those were relaxed by a learned potential and then loosely by DFT, which in a few left the potential's cell as it was.", "In our tests the cohesive energies of 22 transition metals missed by 0.4 eV per atom on average, and a compound carries its elements' errors in proportion.", "The states at the Fermi level are averaged over about 0.1 eV.", "Our list of phases has no other structure of this formula, so none was compared.", "r²SCAN puts the magnetic metals Cr, Fe and Co too low in energy beside many of their compounds, so one that has been made can seem unstable, most of all where that element is among its competing phases. In our tests, the formation energies of CoSb, Co₂P, Zr₂Co, HfCo₂, FeGe, FeSi and Cr₃Si lay about 0.1 to 0.2 eV per atom above measured ones, but those of Pt's alloys with Cr or Fe (CrPt₃, FePt, FePt₃ and Fe₃Pt) lay about as far below.", "r²SCAN can give a metal moments that are too large, or that the real one lacks, and can choose the wrong order."], "values": {"formation_energy_eV_per_atom": -0.162, "energy_above_hull_meV_per_atom": 54, "cohesive_energy_eV_per_atom": 5.23, "band_gap_eV": 0.0, "states_at_fermi_level_per_eV_per_atom": 0.66, "unenhanced_sommerfeld_coefficient_mJ_per_K2_per_mol_of_atoms": 1.56, "density_g_per_cm3": 9.01, "volume_Å3_per_atom": 12.28, "magnetic_order": "ferrimagnetic", "kind_of_order_is_decided_in_this_method": true, "net_moment_μB_per_formula_unit": 2.46, "dimensions_of_bonding": 3, "is_polar": false, "nearest_neighbours_Å": {"Fe–Ni": 2.53, "V–Ru": 2.53}, "neighbours": {"V": "4 Ru at 2.53 Å, 4 Ni at 2.61 Å and 4 Fe at 2.64 Å [cuboctahedron]", "Fe": "4 Ni at 2.53 Å, 4 Ru at 2.61 Å and 4 V at 2.64 Å [cuboctahedron]", "Ni": "4 Fe at 2.53 Å, 4 V at 2.61 Å and 4 Ru at 2.64 Å [cuboctahedron]", "Ru": "4 V at 2.53 Å, 4 Fe at 2.61 Å and 4 Ni at 2.64 Å [cuboctahedron]"}, "shortest_distances_of_other_pairs_Å": {"V–V": 3.53, "Fe–Fe": 3.53, "Ni–Ni": 3.53, "Ru–Ru": 3.53}, "lowest_mixture_of_other_formulas": [{"formula": "FeNi", "space_group": "P4/mmm", "share_of_atoms": 0.5, "formation_energy_eV_per_atom": -0.105, "structure_is_from": "the Materials Project"}, {"formula": "V5Ru3", "space_group": "Cmmm", "share_of_atoms": 0.25, "formation_energy_eV_per_atom": -0.367, "structure_is_from": "Alexandria"}, {"formula": "V3Ru5", "space_group": "Pbam", "share_of_atoms": 0.25, "formation_energy_eV_per_atom": -0.29, "structure_is_by_analogy": true}], "energy_above_that_mixture_meV_per_atom": 54}, "structure": {"cell": {"a": 3.534, "b": 3.629, "c": 3.83}, "sites": [["V", "1a", 0, 0, 0], ["Fe", "1g", 0, 0.5, 0.5], ["Ni", "1d", 0.5, 0, 0.5], ["Ru", "1f", 0.5, 0.5, 0]], "relaxed_in": "r²SCAN", "before_relaxation": {"source": "a calculated one from the Alexandria database", "space_group": "Pmmm", "cell": {"a": 3.618, "b": 3.63, "c": 3.749}, "sites": [["V", "1a", 0, 0, 0], ["Fe", "1g", 0, 0.5, 0.5], ["Ni", "1d", 0.5, 0, 0.5], ["Ru", "1f", 0.5, 0.5, 0]]}}, "notes_on_the_results": {"notes": ["The formation energy is relative to bcc V, ferromagnetic bcc Fe, ferromagnetic fcc Ni and hcp Ru."]}, "run_times": {"relaxation_and_ground_state": ["The learned potential PET-OMat, first guess at the structure, which DFT may not use (4 atoms): 11 s on 4 vCPUs (AMD EPYC).", "r²SCAN single point (4 atoms, 200 k-points, spin-polarised): 16 s on 4 vCPUs (AMD EPYC).", "r²SCAN relaxation, 3 runs (spin-polarised): from 11 s (4 atoms, 784 k-points, 6 steps) to 35 s (4 atoms, 4,056 k-points, 8 steps) on 16 vCPUs (AMD EPYC), summing to 64 s.", "r²SCAN single point, 13 runs (light settings): from 8 s (4 atoms, 896 k-points) to 29 s (8 atoms, 448 k-points, spin-polarised) on 4 vCPUs (AMD EPYC), summing to 3.4 min.", "r²SCAN single point, 3 runs (8 atoms, spin-polarised): from 10 s (432 k-points, light settings) to 17 s (896 k-points) on 16 vCPUs, summing to 38 s.", "r²SCAN single point with band energies (4 atoms, 4,056 k-points, bands at 667 k-points, spin-polarised): 25 s on 16 vCPUs (AMD EPYC).", "Together these used 49 vCPU-minutes."]}}